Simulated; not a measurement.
{"formula": "NdIr2", "space_group": "Fd-3m", "property": "relaxed structure and ground state", "method": {"name": "r²SCAN+D3", "program": "our DFT code", "in_general": "The crystal is relaxed with density functional theory in our DFT code, a plane-wave PAW code, using r²SCAN+D3, with spin. That is r²SCAN, a meta-GGA functional, with the D3(BJ) correction for dispersion forces. DFT starts from a learned potential's guess (PET-MAD or PET-OMat) where that lies near the starting structure, and from the starting structure too where the guess goes far. A few collinear magnetic orders are tried wherever a moment survives, and the relaxation keeps the starting symmetry unless such an order lowers it. All this is at 0 K, for perfectly ordered crystals, without zero-point energy, spin–orbit coupling or a Hubbard U. D3 adds an attraction between pairs of atoms, whose strength goes by their elements and their numbers of neighbours. It is used with Becke–Johnson damping and without its three-body term. D4 has one, but its pair terms differ too, since they depend on charges and have other fitted numbers. In the binding between layers, chains or molecules, that difference outweighed the triples in about half of 38 crystals that we compared. For some elements the pairs' strength can change abruptly with the number of neighbours, which put steps of up to 75 meV per atom in the energies of their measured crystals as we scaled the cells. Such steps turned up with Cr, Mn, Fe, Co, Ni, Ge, Mo, Tc, Ru, Pd, In, Sn, W, Re, Tl and Pb, though seldom with some of them.", "caveats": ["Holding 4f in the core leaves false steps in formation energy. Beyond La's own error against measurement, our sesquioxides in plain r²SCAN are bound too weakly by 0.4 eV for each Pr, 0.25 for Nd and 0.1 for Sm, and too strongly by up to 0.1 for Tb to Er and 0.2 for Tm.", "The steps are smaller in alloys. The energy above competing phases mostly cancels these steps. A frozen 4f shell overstates the lanthanides' contraction. In our r²SCAN tests against measured cells, insulators' volumes were typically 2% too large with Pr or Nd and 1 to 2% too small with Dy to Tm, against 0.5% too large with Y, La or Lu.", "Our PAW files hold the 4f electrons of Nd in the core, as those of a trivalent ion, so its 4f moments and levels are left out unless a method treats that shell by name."]}, "notes": ["Nd is calculated as trivalent, with its 4f electrons held in the core, so their moment and levels are left out. Its PAW file is pslibrary's, regenerated by Quantum ESPRESSO 7.5's atomic code with an added f projector that was set by agreement with VASP.", "Holding 4f in the core leaves false steps in formation energy. Beyond La's own error against measurement, our sesquioxides in plain r²SCAN are bound too weakly by 0.4 eV for each Pr, 0.25 for Nd and 0.1 for Sm, and too strongly by up to 0.1 for Tb to Er and 0.2 for Tm. Gd's and Lu's, with 4f in the valence, are 0.15 and 0.2 too weak on that scale. The steps are smaller in alloys. The energy above competing phases mostly cancels these steps. A frozen 4f shell overstates the lanthanides' contraction. In our r²SCAN tests against measured cells, insulators' volumes were typically 2% too large with Pr or Nd and 1 to 2% too small with Dy to Tm, against 0.5% too large with Y, La or Lu."], "structure": {"origin_choice": 2, "cell": {"a": 7.616}, "sites": [["Nd", "8a", 0.125, 0.125, 0.125], ["Ir", "16d", 0.5, 0.5, 0.5]], "relaxed_in": "r²SCAN+D3", "starting_structure": "a measured one from the Crystallography Open Database", "before_relaxation": {"space_group": "Fd-3m", "origin_choice": 2, "cell": {"a": 7.605}, "sites": [["Nd", "8a", 0.125, 0.125, 0.125], ["Ir", "16d", 0.5, 0.5, 0.5]]}}, "values": {"volume_Å3_per_atom": 18.41, "density_g_per_cm3": 15.9, "formation_energy_eV_per_atom": -0.773, "band_gap_eV": 0.0, "magnetic_order_without_4f_moments": "none"}, "measured": ["Measured at an unlisted temperature: a = 7.605 Å (Lawrence et al., Physical Review B 29, 568, 1984; COD 1538594). The relaxed volume is 0.4% larger."], "notes_on_the_results": {"notes": ["Relaxed NdIr₂: space group Fd-3m, 6 atoms in the primitive cell, 18.41 Å³ per atom, 15.90 g/cm³", "Neighbours: Nd has 12 Ir at 3.16 Å and 4 Nd at 3.30 Å. Ir has 6 Ir at 2.69 Å and 6 Nd at 3.16 Å [icosahedron].", "Formation energy: −0.773 eV per atom, from double hcp Nd (space group P6_3/mmc) and fcc Ir (space group Fm-3m).", "Magnetism: no moments. No lower state came from starting with parallel spins. Nd's 4f moment is left out, since its 4f electrons are held in the core.", "Band gap (r²SCAN+D3): none, so it is a metal. The density of states at the Fermi level, averaged over about 0.1 eV, is 0.39 per eV per atom."]}, "run_times": {"this_calculation": ["Our DFT code, r²SCAN+D3 single point, 5 runs (6 atoms): from 4 s to 5 s (both of those: 7×7×7 k-mesh, spin-polarised, light settings) on 4 vCPUs (AMD EPYC), summing to 22 s.", "Our DFT code, r²SCAN+D3 relaxation (6 atoms, 7×7×7 k-mesh, 5 steps): 5 s on 4 vCPUs (AMD EPYC).", "Our DFT code, r²SCAN+D3 single point with band energies (6 atoms, 432 k-points, bands at 72 k-points): 6 s on 4 vCPUs (AMD EPYC).", "s-dftd3, D3 dispersion energies at several volumes (6 atoms): 1 s on 4 vCPUs (AMD EPYC).", "Together these used 2.3 vCPU-minutes."]}}